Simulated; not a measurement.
{"formula": "TlCu2AsBr6", "space_group": "R-3", "property": "band gap", "method": {"name": "HSE06, without phonons or spin–orbit coupling, but for the values that name the coupling", "program": "dft", "known_error": "In our tests on 80 compounds of Cu or Ag, HSE06 missed the measured gap by 0.35 eV on average, and was usually too narrow."}, "notes": ["The change that spin–orbit coupling makes to the gap is from HSE06 made self-consistent with it.", "In our tests on five halides of Tl or Pb, HSE06's gap with the coupling was 0.4 to 1.0 eV narrower than the measured one.", "The remaining notes are on the crystal's structure and ground state.", "r²SCAN binds monovalent Cu in halides too weakly against divalent Cu and the metal, by 0.3 to 0.5 eV for each Cu atom in our tests against measurement. So it makes the real CuCl, CuBr and CuI unstable, and halides with less Cu too stable."], "structure": {"cell": {"a": 7.08, "c": 20.605}, "sites": [["Tl", "3a", 0, 0, 0], ["Cu", "6c", 0, 0, 0.2316], ["As", "3b", 0, 0, 0.5], ["Br", "18f", 0.0136, 0.373, 0.0916]], "relaxed_in": "r²SCAN+rVV10", "starting_structure": "a calculated one from the Alexandria database"}, "values": {"band_gap_eV": 2.56, "gap_type": "direct", "valence_top_at": "Γ", "conduction_bottom_at": "Γ", "least_direct_gap_eV": 2.56, "band_gap_with_spin_orbit_eV": 2.41, "least_direct_gap_with_spin_orbit_eV": 2.41}, "ground_state": {"method": "r²SCAN+rVV10", "program": "dft", "energy_above_hull_meV_per_atom": 86, "band_gap_eV": 1.66, "band_gap_with_spin_orbit_eV": 1.56, "magnetic_order": "none"}, "run_times": {"this_property": ["HSE06 single point with band energies (10 atoms, 50 k-points, bands at 2 k-points): 28 s on 16 vCPUs (Intel Xeon).", "HSE06 single point (10 atoms, 16 k-points): 9 s on 16 vCPUs (Intel Xeon).", "HSE06+SOC single point (10 atoms, 16 k-points): 52 s on 16 vCPUs (Intel Xeon).", "Together these used 24 vCPU-minutes."]}}